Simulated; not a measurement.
{"formula": "NaTi3F10", "space_group": "Fdd2", "property": "electric field gradients and quadrupole couplings", "method": {"name": "r²SCAN+U (U = 1.4 eV on Ti)", "program": "dft", "known_error": "In our tests on 74 crystals, none a known magnet or with a U, 83 quadrupole couplings lay typically 10% from the measured ones, but small ones can be far off, and in four salts with nearly degenerate d orbitals Fe's Mössbauer splittings were mostly 1.6 to 3 times too large."}, "notes": ["The gradients are for atoms at rest. Vzz is the tensor's principal value of largest size. A coupling is the size of eQVzz/h, for the isotope's tabulated quadrupole moment Q (Stone, IAEA, INDC(NDS)-0833, 2021). A site's number counts its element's sites in the structure's order.", "The gradients are those of the magnetic state, whose order, uneven filling of the orbitals or slight distortion can give a site a gradient or an asymmetry that the structure's symmetry forbids. Where it makes a site's atoms differ, the largest is given. An NQR line leaves out the hyperfine field of that order, which would split it.", "The remaining notes are on the crystal's structure and ground state.", "In our tests on five chlorides and bromides, the gap in r²SCAN with a U was up to 1.5 eV too narrow. We have tested no fluoride, whose gap may be several eV too narrow.", "r²SCAN+U can choose the wrong magnetic order, or give one to a crystal that really has none.", "A U can give moments to a compound with one d electron that really has none, as it does the metal SrVO₃, and VO₂, whose ions really pair."], "caution": "The crystal's structure or ground state is in some doubt; see the notes after the results.", "values": {"sites": {"Na": {"Vzz_1e21_V_per_m2": -2.3, "asymmetry": 0.12, "Vzz_axis": "along b (towards a neighbouring F)", "isotope": "23Na", "quadrupole_coupling_size_MHz": 5.77, "highest_NQR_line_MHz": 2.89}, "Ti1": {"Vzz_1e21_V_per_m2": 8.37, "asymmetry": 0.4, "isotope": "49Ti", "quadrupole_coupling_size_MHz": 50.0, "highest_NQR_line_MHz": 10.5}, "Ti2": {"Vzz_1e21_V_per_m2": 3.81, "asymmetry": 0.46, "isotope": "49Ti", "quadrupole_coupling_size_MHz": 22.8, "highest_NQR_line_MHz": 4.77}, "F1": {"Vzz_1e21_V_per_m2": 8.01, "asymmetry": 0.21}, "F2": {"Vzz_1e21_V_per_m2": 4.1, "asymmetry": 0.19}, "F3": {"Vzz_1e21_V_per_m2": 6.75, "asymmetry": 0.21}, "F4": {"Vzz_1e21_V_per_m2": 6.94, "asymmetry": 0.42}, "F5": {"Vzz_1e21_V_per_m2": 7.36, "asymmetry": 0.3}}}, "structure": {"cell": {"a": 13.39, "b": 15.861, "c": 7.582}, "sites": [["Na", "8a", 0, 0, 0], ["Ti", "8a", 0, 0, 0.4669], ["Ti", "16b", 0.0011, 0.2509, 0.463], ["F", "16b", 0.0009, 0.127, 0.4659], ["F", "16b", 0.0031, 0.3667, 0.4603], ["F", "16b", 0.052, 0.2484, 0.2126], ["F", "16b", 0.1015, 0.4969, 0.7783], ["F", "16b", 0.1064, 0.0023, 0.6404]], "relaxed_in": "r²SCAN+U (U = 1.4 eV on Ti)", "starting_structure": "a calculated one from the Materials Project"}, "ground_state": {"method": "r²SCAN+U", "program": "dft", "energy_above_hull_meV_per_atom": 8, "magnetic_order": "ferromagnetic"}, "notes_on_the_results": {"notes": ["Among the atoms of Na, Vzz lies along 2 different directions.", "The remaining notes are on the crystal's structure and ground state.", "The electrons with a U may settle in several states, and this is the lowest that a search found in this cell."]}, "run_times": {"this_property": ["r²SCAN+U single point with electric field gradients (28 atoms, 192 k-points, spin-polarised): 2.5 min on 16 vCPUs (Intel Xeon)."]}}